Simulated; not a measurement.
{"series": "dissociative adsorption, as the crystal changes (reaction: Ge₂H₆(g) → GeH₃* + GeH₃*; face: (110); cover of the other sites: H; site: two bonded surface atoms)", "what_changes": "the crystal", "about": "These values are gathered from the members' own records, and the series may have further members that aren't given here. A pair of members is compared in the methods that have both. The methods disagree on it if two put it in opposite orders, each by more than any stated margin, and it's otherwise too close to tell if one is within that margin. Signs are counted likewise. A percentage is null where the mean size is within the margin. Agreement between methods doesn't show that they're right.", "quantities": [{"quantity": "the barrier from the lowest earlier minimum on the surface to the saddle, in eV", "methods_and_checks": ["Plane-wave PAW DFT on slabs in the DFT code, with no zero-point terms. A learned potential proposed the structures, r²SCAN+rVV10 converged them, and any other method is a single point on those. This sort of step missed our check against measurements. Against 3 measured activation energies of hydrides' and HCl's sticking on Si(001) and Ge(001), with zero-point terms added and the lowest of our mechanisms for each, r²SCAN+rVV10 was off by 0.33 eV on average (98% of their mean size), and too low in each. On the same structures the error was 0.26 eV (77%) in HSE06-D3(BJ), 0.21 eV (62%) in rev-vdW-DF2, 0.19 eV (57%) in RPBE. An apparent activation energy of sticking is only a rough measure of the saddle's energy from the gas. RPBE has no dispersion term, so can put a state that dispersion binds, as it does a large adsorbed molecule, far too high. The methods' agreement is therefore also counted without it. A value “on a cluster” is a hybrid's on the slab, corrected to the named method on a cluster that is cut from it, and so isn't independent of that hybrid's."], "members": [{"member": "Ge, at two bonded surface atoms (bare Ge and bare Ge)", "note": "Its own record lists a doubt.", "r²SCAN+rVV10": 0.79, "HSE06-D3(BJ)": 0.79, "rev-vdW-DF2": 0.82, "RPBE": 0.9, "ωB97M-V on a cluster": 0.95}, {"member": "Si, at two bonded surface atoms (bare Si and bare Si)", "note": "Its own record lists a doubt.", "r²SCAN+rVV10": 0.43, "CCSD(T) on a cluster": 0.61, "HSE06-D3(BJ)": 0.46, "rev-vdW-DF2": 0.39, "RPBE": 0.44, "ωB97M-V on a cluster": 0.62}], "agreement": {"margin": 0.03, "all methods but RPBE and ωB97M-V on a cluster and CCSD(T) on a cluster": {"on_each_member's_sign": {"agree": 2, "disagree": 0}, "on_each_pair's_order": {"agree": 1, "disagree": 0}}, "all methods": {"on_each_member's_sign": {"agree": 2, "disagree": 0}, "on_each_pair's_order": {"agree": 1, "disagree": 0}}, "HSE06-D3(BJ) against r²SCAN+rVV10": {"on_each_member's_sign": {"agree": 2, "disagree": 0}, "on_each_pair's_order": {"agree": 1, "disagree": 0}, "mean_difference": 0.015, "mean_absolute_difference_as_percent_of_the_mean_size": 2.5, "mean_absolute_difference_in_changes_between_members_as_percent_of_their_mean_size": 8.3}, "rev-vdW-DF2 against r²SCAN+rVV10": {"on_each_member's_sign": {"agree": 2, "disagree": 0}, "on_each_pair's_order": {"agree": 1, "disagree": 0}, "mean_difference": -0.005, "mean_absolute_difference_as_percent_of_the_mean_size": 5.7, "mean_absolute_difference_in_changes_between_members_as_percent_of_their_mean_size": 19.4}, "RPBE against r²SCAN+rVV10": {"on_each_member's_sign": {"agree": 2, "disagree": 0}, "on_each_pair's_order": {"agree": 1, "disagree": 0}, "mean_difference": 0.06, "mean_absolute_difference_as_percent_of_the_mean_size": 9.8, "mean_absolute_difference_in_changes_between_members_as_percent_of_their_mean_size": 27.8}, "ωB97M-V on a cluster against r²SCAN+rVV10": {"on_each_member's_sign": {"agree": 2, "disagree": 0}, "on_each_pair's_order": {"agree": 1, "disagree": 0}, "mean_difference": 0.175, "mean_absolute_difference_as_percent_of_the_mean_size": 28.7, "mean_absolute_difference_in_changes_between_members_as_percent_of_their_mean_size": 8.3}}}, {"quantity": "the largest rise on the whole way from the reactants to the products, any desorption included, in eV", "methods_and_checks": ["Plane-wave PAW DFT on slabs in the DFT code, with no zero-point terms. A learned potential proposed the structures, r²SCAN+rVV10 converged them, and any other method is a single point on those. This sort of step missed our check against measurements. Against 3 measured activation energies of hydrides' and HCl's sticking on Si(001) and Ge(001), with zero-point terms added and the lowest of our mechanisms for each, r²SCAN+rVV10 was off by 0.33 eV on average (98% of their mean size), and too low in each. On the same structures the error was 0.26 eV (77%) in HSE06-D3(BJ), 0.21 eV (62%) in rev-vdW-DF2, 0.19 eV (57%) in RPBE. An apparent activation energy of sticking is only a rough measure of the saddle's energy from the gas. RPBE has no dispersion term, so can put a state that dispersion binds, as it does a large adsorbed molecule, far too high. The methods' agreement is therefore also counted without it. A value “on a cluster” is a hybrid's on the slab, corrected to the named method on a cluster that is cut from it, and so isn't independent of that hybrid's."], "members": [{"member": "Ge, at two bonded surface atoms (bare Ge and bare Ge)", "note": "Its own record lists a doubt.", "r²SCAN+rVV10": 0.79, "HSE06-D3(BJ)": 0.79, "rev-vdW-DF2": 0.82, "RPBE": 1.11, "ωB97M-V on a cluster": 0.95}, {"member": "Si, at two bonded surface atoms (bare Si and bare Si)", "note": "Its own record lists a doubt.", "r²SCAN+rVV10": 0.43, "CCSD(T) on a cluster": 0.61, "HSE06-D3(BJ)": 0.46, "rev-vdW-DF2": 0.39, "RPBE": 0.58, "ωB97M-V on a cluster": 0.62}], "agreement": {"margin": 0.03, "all methods but RPBE and ωB97M-V on a cluster and CCSD(T) on a cluster": {"on_each_member's_sign": {"agree": 2, "disagree": 0}, "on_each_pair's_order": {"agree": 1, "disagree": 0}}, "all methods": {"on_each_member's_sign": {"agree": 2, "disagree": 0}, "on_each_pair's_order": {"agree": 1, "disagree": 0}}, "HSE06-D3(BJ) against r²SCAN+rVV10": {"on_each_member's_sign": {"agree": 2, "disagree": 0}, "on_each_pair's_order": {"agree": 1, "disagree": 0}, "mean_difference": 0.015, "mean_absolute_difference_as_percent_of_the_mean_size": 2.5, "mean_absolute_difference_in_changes_between_members_as_percent_of_their_mean_size": 8.3}, "rev-vdW-DF2 against r²SCAN+rVV10": {"on_each_member's_sign": {"agree": 2, "disagree": 0}, "on_each_pair's_order": {"agree": 1, "disagree": 0}, "mean_difference": -0.005, "mean_absolute_difference_as_percent_of_the_mean_size": 5.7, "mean_absolute_difference_in_changes_between_members_as_percent_of_their_mean_size": 19.4}, "RPBE against r²SCAN+rVV10": {"on_each_member's_sign": {"agree": 2, "disagree": 0}, "on_each_pair's_order": {"agree": 1, "disagree": 0}, "mean_difference": 0.235, "mean_absolute_difference_as_percent_of_the_mean_size": 38.5, "mean_absolute_difference_in_changes_between_members_as_percent_of_their_mean_size": 47.2}, "ωB97M-V on a cluster against r²SCAN+rVV10": {"on_each_member's_sign": {"agree": 2, "disagree": 0}, "on_each_pair's_order": {"agree": 1, "disagree": 0}, "mean_difference": 0.175, "mean_absolute_difference_as_percent_of_the_mean_size": 28.7, "mean_absolute_difference_in_changes_between_members_as_percent_of_their_mean_size": 8.3}}}, {"quantity": "the saddle's energy from the gas, in eV", "methods_and_checks": ["Plane-wave PAW DFT on slabs in the DFT code, with no zero-point terms. A learned potential proposed the structures, r²SCAN+rVV10 converged them, and any other method is a single point on those. This sort of step missed our check against measurements. Against 3 measured activation energies of hydrides' and HCl's sticking on Si(001) and Ge(001), with zero-point terms added and the lowest of our mechanisms for each, r²SCAN+rVV10 was off by 0.33 eV on average (98% of their mean size), and too low in each. On the same structures the error was 0.26 eV (77%) in HSE06-D3(BJ), 0.21 eV (62%) in rev-vdW-DF2, 0.19 eV (57%) in RPBE. An apparent activation energy of sticking is only a rough measure of the saddle's energy from the gas. RPBE has no dispersion term, so can put a state that dispersion binds, as it does a large adsorbed molecule, far too high. The methods' agreement is therefore also counted without it. A value “on a cluster” is a hybrid's on the slab, corrected to the named method on a cluster that is cut from it, and so isn't independent of that hybrid's."], "members": [{"member": "Ge, at two bonded surface atoms (bare Ge and bare Ge)", "note": "Its own record lists a doubt.", "r²SCAN+rVV10": 0.35, "HSE06-D3(BJ)": 0.17, "rev-vdW-DF2": 0.44, "RPBE": 1.11, "ωB97M-V on a cluster": 0.42}, {"member": "Si, at two bonded surface atoms (bare Si and bare Si)", "note": "Its own record lists a doubt.", "r²SCAN+rVV10": -0.1, "CCSD(T) on a cluster": 0.1, "HSE06-D3(BJ)": -0.23, "rev-vdW-DF2": -0.12, "RPBE": 0.58, "ωB97M-V on a cluster": 0.03}], "agreement": {"margin": 0.03, "all methods but RPBE and ωB97M-V on a cluster and CCSD(T) on a cluster": {"on_each_member's_sign": {"agree": 2, "disagree": 0}, "on_each_pair's_order": {"agree": 1, "disagree": 0}}, "all methods": {"on_each_member's_sign": {"agree": 1, "disagree": 1}, "on_each_pair's_order": {"agree": 1, "disagree": 0}}, "HSE06-D3(BJ) against r²SCAN+rVV10": {"on_each_member's_sign": {"agree": 2, "disagree": 0}, "on_each_pair's_order": {"agree": 1, "disagree": 0}, "mean_difference": -0.155, "mean_absolute_difference_as_percent_of_the_mean_size": 68.9, "mean_absolute_difference_in_changes_between_members_as_percent_of_their_mean_size": 11.1}, "rev-vdW-DF2 against r²SCAN+rVV10": {"on_each_member's_sign": {"agree": 2, "disagree": 0}, "on_each_pair's_order": {"agree": 1, "disagree": 0}, "mean_difference": 0.035, "mean_absolute_difference_as_percent_of_the_mean_size": 24.4, "mean_absolute_difference_in_changes_between_members_as_percent_of_their_mean_size": 24.4}, "RPBE against r²SCAN+rVV10": {"on_each_member's_sign": {"agree": 1, "disagree": 1}, "on_each_pair's_order": {"agree": 1, "disagree": 0}, "mean_difference": 0.72, "mean_absolute_difference_as_percent_of_the_mean_size": 320.0, "mean_absolute_difference_in_changes_between_members_as_percent_of_their_mean_size": 17.8}, "ωB97M-V on a cluster against r²SCAN+rVV10": {"on_each_member's_sign": {"agree": 1, "disagree": 0, "too_close_to_tell": 1}, "on_each_pair's_order": {"agree": 1, "disagree": 0}, "mean_difference": 0.1, "mean_absolute_difference_as_percent_of_the_mean_size": 44.4, "mean_absolute_difference_in_changes_between_members_as_percent_of_their_mean_size": 13.3}}}, {"quantity": "the adsorption energy, in eV", "methods_and_checks": ["Plane-wave PAW DFT on slabs in the DFT code, with no zero-point terms. A learned potential proposed the structures, r²SCAN+rVV10 converged them, and any other method is a single point on those. This sort of step missed our check against measurements. Against 3 measured activation energies of hydrides' and HCl's sticking on Si(001) and Ge(001), with zero-point terms added and the lowest of our mechanisms for each, r²SCAN+rVV10 was off by 0.33 eV on average (98% of their mean size), and too low in each. On the same structures the error was 0.26 eV (77%) in HSE06-D3(BJ), 0.21 eV (62%) in rev-vdW-DF2, 0.19 eV (57%) in RPBE. An apparent activation energy of sticking is only a rough measure of the saddle's energy from the gas. RPBE has no dispersion term, so can put a state that dispersion binds, as it does a large adsorbed molecule, far too high. The methods' agreement is therefore also counted without it. A value “on a cluster” is a hybrid's on the slab, corrected to the named method on a cluster that is cut from it, and so isn't independent of that hybrid's."], "members": [{"member": "Ge, at two bonded surface atoms (bare Ge and bare Ge)", "note": "Its own record lists a doubt.", "r²SCAN+rVV10": -0.45, "HSE06-D3(BJ)": -0.62, "rev-vdW-DF2": -0.38, "RPBE": 0.22, "ωB97M-V on a cluster": -0.53}, {"member": "Si, at two bonded surface atoms (bare Si and bare Si)", "note": "Its own record lists a doubt.", "r²SCAN+rVV10": -0.54, "CCSD(T) on a cluster": -0.51, "HSE06-D3(BJ)": -0.69, "rev-vdW-DF2": -0.51, "RPBE": 0.13, "ωB97M-V on a cluster": -0.59}], "agreement": {"margin": 0.03, "all methods but RPBE and ωB97M-V on a cluster and CCSD(T) on a cluster": {"on_each_member's_sign": {"agree": 2, "disagree": 0}, "on_each_pair's_order": {"agree": 1, "disagree": 0}}, "all methods": {"on_each_member's_sign": {"agree": 0, "disagree": 2}, "on_each_pair's_order": {"agree": 1, "disagree": 0}}, "HSE06-D3(BJ) against r²SCAN+rVV10": {"on_each_member's_sign": {"agree": 2, "disagree": 0}, "on_each_pair's_order": {"agree": 1, "disagree": 0}, "mean_difference": -0.16, "mean_absolute_difference_as_percent_of_the_mean_size": 32.3, "mean_absolute_difference_in_changes_between_members_as_percent_of_their_mean_size": 22.2}, "rev-vdW-DF2 against r²SCAN+rVV10": {"on_each_member's_sign": {"agree": 2, "disagree": 0}, "on_each_pair's_order": {"agree": 1, "disagree": 0}, "mean_difference": 0.05, "mean_absolute_difference_as_percent_of_the_mean_size": 10.1, "mean_absolute_difference_in_changes_between_members_as_percent_of_their_mean_size": 44.4}, "RPBE against r²SCAN+rVV10": {"on_each_member's_sign": {"agree": 0, "disagree": 2}, "on_each_pair's_order": {"agree": 1, "disagree": 0}, "mean_difference": 0.67, "mean_absolute_difference_as_percent_of_the_mean_size": 135.4, "mean_absolute_difference_in_changes_between_members_as_percent_of_their_mean_size": 0.0}, "ωB97M-V on a cluster against r²SCAN+rVV10": {"on_each_member's_sign": {"agree": 2, "disagree": 0}, "on_each_pair's_order": {"agree": 1, "disagree": 0}, "mean_difference": -0.065, "mean_absolute_difference_as_percent_of_the_mean_size": 13.1, "mean_absolute_difference_in_changes_between_members_as_percent_of_their_mean_size": 33.3}}}, {"quantity": "the reaction energy, in eV", "methods_and_checks": ["Plane-wave PAW DFT on slabs in the DFT code, with no zero-point terms. A learned potential proposed the structures, r²SCAN+rVV10 converged them, and any other method is a single point on those. This sort of step missed our check against measurements. Against 3 measured activation energies of hydrides' and HCl's sticking on Si(001) and Ge(001), with zero-point terms added and the lowest of our mechanisms for each, r²SCAN+rVV10 was off by 0.33 eV on average (98% of their mean size), and too low in each. On the same structures the error was 0.26 eV (77%) in HSE06-D3(BJ), 0.21 eV (62%) in rev-vdW-DF2, 0.19 eV (57%) in RPBE. An apparent activation energy of sticking is only a rough measure of the saddle's energy from the gas. RPBE has no dispersion term, so can put a state that dispersion binds, as it does a large adsorbed molecule, far too high. The methods' agreement is therefore also counted without it. A value “on a cluster” is a hybrid's on the slab, corrected to the named method on a cluster that is cut from it, and so isn't independent of that hybrid's."], "members": [{"member": "Ge, at two bonded surface atoms (bare Ge and bare Ge)", "note": "Its own record lists a doubt.", "r²SCAN+rVV10": -2.01, "HSE06-D3(BJ)": -2.25, "rev-vdW-DF2": -1.59, "RPBE": -0.79}, {"member": "Si, at two bonded surface atoms (bare Si and bare Si)", "note": "Its own record lists a doubt.", "r²SCAN+rVV10": -2.57, "HSE06-D3(BJ)": -2.77, "rev-vdW-DF2": -2.33, "RPBE": -1.48}], "agreement": {"margin": 0.03, "all methods but RPBE": {"on_each_member's_sign": {"agree": 2, "disagree": 0}, "on_each_pair's_order": {"agree": 1, "disagree": 0}}, "all methods": {"on_each_member's_sign": {"agree": 2, "disagree": 0}, "on_each_pair's_order": {"agree": 1, "disagree": 0}}, "HSE06-D3(BJ) against r²SCAN+rVV10": {"on_each_member's_sign": {"agree": 2, "disagree": 0}, "on_each_pair's_order": {"agree": 1, "disagree": 0}, "mean_difference": -0.22, "mean_absolute_difference_as_percent_of_the_mean_size": 9.6, "mean_absolute_difference_in_changes_between_members_as_percent_of_their_mean_size": 7.1}, "rev-vdW-DF2 against r²SCAN+rVV10": {"on_each_member's_sign": {"agree": 2, "disagree": 0}, "on_each_pair's_order": {"agree": 1, "disagree": 0}, "mean_difference": 0.33, "mean_absolute_difference_as_percent_of_the_mean_size": 14.4, "mean_absolute_difference_in_changes_between_members_as_percent_of_their_mean_size": 32.1}, "RPBE against r²SCAN+rVV10": {"on_each_member's_sign": {"agree": 2, "disagree": 0}, "on_each_pair's_order": {"agree": 1, "disagree": 0}, "mean_difference": 1.15, "mean_absolute_difference_as_percent_of_the_mean_size": 50.4, "mean_absolute_difference_in_changes_between_members_as_percent_of_their_mean_size": 23.2}}}]}